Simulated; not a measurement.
{"reaction": "ZrI4 + H2O → ZrI3(OH) + HI", "what": "Exchange of I in zirconium tetraiodide with H2O, in the gas", "ligands": {"OH": "hydroxo"}, "about": "Each species is calculated as one uncharged molecule in vacuum, in its lowest form found, whatever its form in a real solid, liquid or vapour. Molecules are chosen to fill series, and some have never been made.", "series": ["Exchange of I in MI4 with H2O, in the gas", "Exchange of X in ZrX4 with H2O, in the gas", "Exchange of I in ZrI4 with a co-reactant, in the gas"], "method": {"program": "The DFT code, in Gaussian basis sets, with all electrons and scalar relativity (X2C).", "structures": "Shapes, conformers and spins were searched with the learned potential OrbMol-v2. The lowest few of each spin were then relaxed in PBE0-D3(BJ), which also gave the harmonic vibrations. That used x2c-TZVPPall on C and H, and the energies' basis on other atoms.", "energies": "Single points on those structures, each with a search for lower electronic states, in x2c-TZVPPall (quadruple zeta from K on) with added diffuse functions, and with no counterpoise correction. Open shells are unrestricted, and so is a singlet where that lowers it. Each species has the spin that is lowest in ωB97M-V, which is the main method. ωB97M(2) is a double hybrid.", "CCSD(T)": "On restricted Hartree–Fock orbitals, in x2c-TZVPPall, plus MP2's change on going to x2c-QZVPPall with added diffuse functions. Hf to Hg instead have cc-pwCVTZ-PP and cc-pwCVQZ-PP, with core potentials. The valence is correlated, with any shells just under it, and the rest is frozen. It isn't extrapolated to a complete basis.", "thermal_terms": "An ideal gas at 1 bar, of rigid rotors with PBE0-D3(BJ)'s unscaled harmonic vibrations. The entropy of modes under about 100 cm⁻¹ is damped by Grimme's formula. Only one conformer counts, so entropies and free energies of floppy molecules are rough. All the methods share these terms, and the spin–orbit shift.", "charges_and_bond_orders": "Intrinsic charges and spin populations come from the DFT code's own form of intrinsic atomic orbitals, and bond orders are Wiberg–Mayer indices in similar orbitals.", "spin_orbit_coupling": "Its shift is that of self-consistent two-component PBE0, in a triple-zeta basis with spin–orbit core potentials on heavy atoms. A light degenerate radical has its first-order lowering instead, and a free F, Cl or Br atom has its hydride's shift plus that lowering (an atom's from the DFT code's built-in PBE atom)."}, "check_against_measurements": "This reaction counts as unchecked, as the check had too few cases like it. On 30 measured exchange enthalpies (nearly all the mean, per ligand, of replacing all of a centre's halides, methyls or hydrides with HF or water), ωB97M-V is off by a mean of 5 kJ/mol (11%), and passes the marks that were set beforehand.", "check_of_the_search": "Of 139 random reactions that were searched again, with 2.5 times the effort and other random starts, 0 of 263 species and 2 of 32 saddles came out over 4 kJ/mol lower. The largest fall in a barrier was 41 kJ/mol (13%). The reaction enthalpies moved by a mean of 0.1 kJ/mol (0.04%). That leaves out 1 whose repeat hadn't ended.", "products_less_reactants": {"enthalpy_at_298_K_kJ_per_mol": {"ωB97M-V": -7.3, "PBE0-D3(BJ)": 10.3, "r²SCAN-D4": 3.9, "ωB97M(2)": 8.0, "CCSD(T)": 9.3}, "agreement": "The 5 values disagree on its sign. They span 18 kJ/mol, or 241% of ωB97M-V's.", "its_parts_kJ_per_mol": {"ωB97M-V electronic energy": 4.4, "spin–orbit shift": 0.8, "PBE0-D3(BJ) zero-point energy": -12.1, "heating to 298 K": -0.4}, "PBE0-D3(BJ)_entropy_at_298_K_J_per_mol_K": 25, "ωB97M-V_Gibbs_energy_at_1_bar_kJ_per_mol": {"298 K": -15, "500 K": -22, "700 K": -30}, "D3(BJ)_dispersion's_part_of_PBE0's_value_kJ_per_mol": 6.8}, "barrier": {"path": "One step, in the reactant's spin, in which one molecule of the co-reactant binds to the centre, and passes a hydrogen to the leaving ligand's donor atom. No other mechanism was searched, and one may be faster. Any complex of the two reactants isn't calculated here. Where a Lewis acid meets a base such as NH3 or H2O, the barrier from their complex can be higher by 100 kJ/mol or more.", "search": "It's the lowest found in 16 tries with the learned potential OrbMol-v2, refined in PBE0-D3(BJ). It was followed downhill to both sides in PBE0-D3(BJ) too.", "check_against_measurements": "This kind of step is unchecked, as the check had no such case. A check on 9 measured activation energies (of β-hydride elimination from alkyls of B, Al and Ga, and of the decay of SiH4, Si2H6 and GeH4) missed its marks, as only 5 gave a saddle in PBE0. With ωB97M-V added for such saddles, 9 of the same cases give one, and ωB97M-V is off by a mean of 10 kJ/mol (6.3%), and most on Si2H6, whose saddle lies under its products. Its changes between like molecules are 83% off, and too few are clear for a verdict.", "from_the_separate_reactants_to_the_saddle_without_tunnelling": {"enthalpy_at_298_K_kJ_per_mol": {"ωB97M-V": 19.1, "PBE0-D3(BJ)": 20.6, "r²SCAN-D4": 15.6, "ωB97M(2)": 29.9, "CCSD(T)": 29.4}, "agreement": "The 5 values agree on its sign. They span 14 kJ/mol, or 75% of ωB97M-V's.", "its_parts_kJ_per_mol": {"ωB97M-V electronic energy": 33.4, "spin–orbit shift": 0.7, "PBE0-D3(BJ) zero-point energy": -11.5, "heating to 298 K": -3.6}, "PBE0-D3(BJ)_entropy_at_298_K_J_per_mol_K": -127, "ωB97M-V_Gibbs_energy_at_1_bar_kJ_per_mol": {"298 K": 57, "500 K": 84, "700 K": 109}, "D3(BJ)_dispersion's_part_of_PBE0's_value_kJ_per_mol": -9.1}, "saddle_in_PBE0-D3(BJ)": {"imaginary_wavenumber_cm⁻¹": 579, "breaking": [{"bond": "O–H", "length_Å": 1.438, "order": 0.23}, {"bond": "Zr–I", "length_Å": 3.28, "order": 0.28}], "forming": [{"bond": "I–H", "length_Å": 1.742, "order": 0.7}, {"bond": "Zr–O", "length_Å": 2.002, "order": 0.76}], "moving_hydrogen's_intrinsic_charge_e": 0.18, "centre's_intrinsic_charge_e": 1.06, "atoms_Å": "Zr 0.000 0.000 0.000; I -0.537 -2.633 -0.211; I 1.429 0.464 -2.242; I 1.778 0.599 1.935; I -2.378 0.208 2.249; O -1.444 1.320 -0.422; H -2.234 1.100 0.759; H -1.618 1.925 -1.146"}}, "rates": {"method": "Transition-state theory for this one path, with no tunnelling or recrossing, for a free precursor molecule in 100 Pa of the co-reactant. It's capped where the step or its reverse would outrun the collisions of hard spheres 5 Å across. Where the two bind by over about 90 kJ/mol, most of the precursor can be held as their complex, and reacts more slowly than this. It's the forward rate alone, in the high-pressure limit, so a small molecule at a reactor's pressure can be far slower, and a surface far faster. The rates aren't checked against measurements, and an error of 10 kJ/mol changes one 8-fold at 300 °C. The methods share their entropies, whose error can be tenfold too, and isn't in the spread.", "200 °C": {"log10_of_the_rate_per_s": {"ωB97M-V": 1.2, "PBE0-D3(BJ)": 1.0, "r²SCAN-D4": 1.5, "ωB97M(2)": 0.0, "CCSD(T)": 0.0}, "spread_across_methods_in_powers_of_ten": 1.6, "in_ωB97M-V": {"set_by": "the saddle", "ΔH_kJ_per_mol": 20, "log10_of_the_prefactor_of_exp(−ΔH/RT)_per_s": 3.4}}, "300 °C": {"log10_of_the_rate_per_s": {"ωB97M-V": 1.6, "PBE0-D3(BJ)": 1.5, "r²SCAN-D4": 1.9, "ωB97M(2)": 0.6, "CCSD(T)": 0.6}, "spread_across_methods_in_powers_of_ten": 1.3, "in_ωB97M-V": {"set_by": "the saddle", "ΔH_kJ_per_mol": 22, "log10_of_the_prefactor_of_exp(−ΔH/RT)_per_s": 3.6}}, "400 °C": {"log10_of_the_rate_per_s": {"ωB97M-V": 1.9, "PBE0-D3(BJ)": 1.8, "r²SCAN-D4": 2.2, "ωB97M(2)": 1.1, "CCSD(T)": 1.1}, "spread_across_methods_in_powers_of_ten": 1.1, "in_ωB97M-V": {"set_by": "the saddle", "ΔH_kJ_per_mol": 23, "log10_of_the_prefactor_of_exp(−ΔH/RT)_per_s": 3.7}}}, "species": [{"species": "ZrI4", "name": "zirconium tetraiodide", "formula": "I4Zr", "spin": "singlet", "starts_relaxed": {"by the learned potential": 16, "by DFT, until clearly higher": 3}, "in_PBE0-D3(BJ)": {"bonds_to_the_centre": [{"ligand": "I", "count": 4, "distances_Å": {"Zr–I": 2.676}, "bond_order": 1.17, "relaxed_force_constant_N_per_m": 172, "ligand's_intrinsic_charge_e": -0.21}], "angles_degrees": {"I–Zr–I": [109, 110]}, "centre's_charge_e": {"intrinsic": 0.84, "Bader": 1.98}, "dipole_moment_D": 0.0, "highest_filled_level_eV": -7.91, "orbital_gap_eV": 4.91, "zero_point_energy_kJ_per_mol": 7.1, "entropy_at_298_K_J_per_mol_K": 421, "strongest_harmonic_infrared_bands_[cm⁻¹,km/mol]": [[262, 151]], "atoms_Å": "Zr 0.000 0.000 0.000; I 0.638 -2.595 0.143; I 0.110 0.806 -2.549; I 1.727 1.428 1.462; I -2.477 0.365 0.943"}}, {"species": "H2O", "name": "water", "formula": "H2O", "smiles": "O", "spin": "singlet"}, {"species": "ZrI3(OH)", "name": "hydroxotriiodozirconium", "formula": "HI3OZr", "spin": "singlet", "starts_relaxed": {"by the learned potential": 24, "by DFT, until clearly higher": 3}, "in_PBE0-D3(BJ)": {"bonds_to_the_centre": [{"ligand": "I", "count": 3, "distances_Å": {"Zr–I": 2.702}, "bond_order": 1.09, "relaxed_force_constant_N_per_m": 163, "ligand's_intrinsic_charge_e": -0.28}, {"ligand": "OH", "count": 1, "distances_Å": {"Zr–O": 1.867}, "bond_order": 1.18, "relaxed_force_constant_N_per_m": 466, "ligand's_intrinsic_charge_e": -0.27}], "angles_degrees": {"I–Zr–I": [110], "I–Zr–O": [109]}, "centre's_charge_e": {"intrinsic": 1.11, "Bader": 2.21}, "dipole_moment_D": 2.66, "highest_filled_level_eV": -7.65, "orbital_gap_eV": 5.15, "zero_point_energy_kJ_per_mol": 37.7, "entropy_at_298_K_J_per_mol_K": 428, "strongest_harmonic_infrared_bands_[cm⁻¹,km/mol]": [[120, 23], [227, 151], [265, 233], [756, 151], [3984, 410]], "atoms_Å": "Zr 0.000 0.000 0.000; I -1.899 -1.489 -1.215; I 2.029 -1.586 0.816; I -1.065 1.293 2.121; O 0.658 1.257 -1.213; H 0.995 1.898 -1.834"}}, {"species": "HI", "name": "hydrogen iodide", "formula": "HI", "smiles": "I", "spin": "singlet"}], "run_times": ["search over shapes, conformers and spins, with the learned potential OrbMol-v2, 4 runs (2 to 6 atoms): 10 to 29 s each on 4 vCPUs (AMD EPYC).", "PBE0-D3(BJ) relaxations and vibrations, in the DFT code, 2 runs (5 to 6 atoms): 776 to 1,252 s each on 8 vCPUs (AMD EPYC, Intel Xeon).", "single points in four functionals, with PBE0's charges and bond orders, in the DFT code, 3 runs (5 to 8 atoms): 150 to 191 s each on 8 vCPUs (AMD EPYC).", "PBE0-D3(BJ) relaxations and vibrations, in the DFT code, 2 runs (2 to 3 atoms): 7 to 9 s each on 4 vCPUs (AMD EPYC).", "single points in four functionals, with PBE0's charges and bond orders, in the DFT code, 2 runs (2 to 3 atoms): 8 to 13 s each on 4 vCPUs (AMD EPYC).", "PBE0 single points without and with spin–orbit coupling, in the DFT code, 4 runs (2 to 6 atoms): 3 to 26 s each on 4 vCPUs (AMD EPYC).", "CCSD(T) in a triple-zeta basis, and MP2 in a quadruple-zeta one, in the DFT code, 2 runs (5 to 6 atoms): 113 to 165 s each on 16 vCPUs (AMD EPYC).", "CCSD(T) in a triple-zeta basis, and MP2 in a quadruple-zeta one, in the DFT code, 2 runs (2 to 3 atoms): 3 s each on 4 vCPUs (AMD EPYC).", "search for the saddle point, with the learned potential OrbMol-v2 (8 atoms): 108 s on 4 vCPUs (AMD EPYC).", "PBE0-D3(BJ) saddle search and vibrations, in the DFT code (8 atoms): 1,190 s on 8 vCPUs (AMD EPYC).", "PBE0 single points without and with spin–orbit coupling, in the DFT code (8 atoms): 20 s on 8 vCPUs (AMD EPYC).", "CCSD(T) in a triple-zeta basis, and MP2 in a quadruple-zeta one, in the DFT code (8 atoms): 171 s on 32 vCPUs (AMD EPYC)."]}